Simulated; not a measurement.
{"formula": "SnV4Te8", "space_group": "F-43m", "property": "Mössbauer parameters", "of": {"nucleus": "119Sn"}, "method": {"name": "r²SCAN+rVV10", "program": "dft", "known_error": "In our tests its isomer shifts missed 27 measured ones by 0.12 mm/s on average, and its splittings were typically a quarter off, and too large for tin(II)."}, "notes": ["The parameters are for atoms at rest. Velocities are for the γ ray of 23.87 keV. The splitting has the sign of eQVzz, for the excited level's tabulated quadrupole moment Q of −132 mb (Stone, IAEA, INDC(NDS)-0833, 2021).", "The hyperfine field rests on the calculated magnetic order, leaves out its orbital and dipolar parts, and isn't given as a value. At Sb in Pd₂MnSb it was 15% too large (Phys. Rev. C 13, OSTI 7362589).", "The isomer shift is against CaSnO₃ or SnO₂, from the density at the nucleus by a straight line that is fitted to the measured shifts of 27 sites. How well it ranks similar crystals hasn't been tested.", "Spin–orbit coupling is left out, which can move the gradients at and beside Sn and Te. In our tests it moved some heavy elements' by next to nothing, and Bi's in Bi₂Se₃ by over half.", "The gradients are those of the magnetic state, whose order, uneven filling of the orbitals or slight distortion can give a site a gradient or an asymmetry that the structure's symmetry forbids.", "The remaining notes are on the crystal's structure and ground state.", "r²SCAN+rVV10 can give a metal moments that are too large, or that the real one lacks, and can choose the wrong order."], "caution": "The crystal's structure or ground state is in some doubt; see the notes after the results.", "values": {"sites": {"Sn": {"isomer_shift_mm_per_s": 2.14, "quadrupole_splitting_mm_per_s": null, "contact_hyperfine_field_T": null}}}, "structure": {"cell": {"a": 11.292}, "sites": [["Sn", "4a", 0, 0, 0], ["V", "16e", 0.3917, 0.3917, 0.3917], ["Te", "16e", 0.1418, 0.1418, 0.1418], ["Te", "16e", 0.628, 0.628, 0.628]], "relaxed_in": "r²SCAN+rVV10", "starting_structure": "a calculated one from the Alexandria database"}, "ground_state": {"method": "r²SCAN+rVV10", "program": "dft", "energy_above_hull_meV_per_atom": 49, "magnetic_order": "ferromagnetic"}, "notes_on_the_results": {"notes": ["At Sn the calculation gives a quadrupole splitting of 0.00 mm/s, from Vzz = −0.022 along ⟨111⟩ (towards a neighbouring Te) and η = 0 (a coarser mesh of k-points changes it by 0.01 mm/s), with Vzz in 10²¹ V/m². The mesh changes the quadrupole splitting by more than its size, so it isn't given as a value.", "At Sn the calculation gives a contact hyperfine field of −5.0 T, counted as positive along the crystal's net spin moment.", "By Löwdin's projections, Sn's valence shell holds 1.46 s and 2.27 p electrons, of which the p orbital along the axis of Vzz holds 0.76 electrons, and the two across it 0.75 each on average. These counts move charge from anions to cations, so they compare only between sites with like neighbours, and to about 0.03 electron. In our tests an imbalance of under 0.2 electron followed the gradient poorly. In a few test crystals an s electron was worth about +3.6 mm/s of shift, and a p electron −0.4.", "The structure's symmetry would allow no gradient at Sn, but the calculated crystal lies slightly off that symmetry, by too little to be shown.", "The remaining notes are on the crystal's structure and ground state.", "A distortion to a lower symmetry strains the crystal by up to 1.0% and shifts atoms by up to 0.08 Å, which is averaged out in the structure that is given."]}, "run_times": {"this_property": ["r²SCAN+rVV10 single point with electric field gradients, 2 runs (13 atoms, spin-polarised): 73 s (8×8×8 k-mesh) and 89 s (320 k-points) on 16 vCPUs.", "r²SCAN+rVV10 single point (13 atoms, 320 k-points, spin-polarised): 70 s on 16 vCPUs (AMD EPYC).", "Together these used 62 vCPU-minutes."]}}